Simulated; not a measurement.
{"formula": "CrHfNbO6", "space_group": "P4_2nm", "property": "magnetic ground state among collinear orders", "method": {"name": "r²SCAN+U (U = 1 eV on Cr)", "program": "dft", "known_error": "On oxides and halides with a U in our tests, it told rightly whether a magnet has a net moment or is an antiferromagnet in 158 of 184, missed measured ordered moments by 0.3 μB on average, and gave an order to 10 of 11 that really have none. Its competing phases and elements may have used one too. Put on one zero, their energies agreed within 0.13 meV per atom in nine of ten, but about one magnetic run in fifty ended in another state."}, "notes": ["The moments are spins alone, and a site's is that within a sphere whose radius is about 0.4 of its atom's shortest bond.", "The values with spin–orbit coupling rest on a further run, with no atom moved and the spins started along c. All the others leave it out.", "In our tests on oxides, the gap in r²SCAN with a U missed measured ones by 0.5 eV on average, and was about as often too wide as too narrow."], "caution": "Some of these results are doubtful; see the notes after them.", "values": {"magnetic_order": "antiferromagnetic", "kind_of_order_is_decided_in_this_method": true, "net_moment_μB_per_formula_unit": 0.0, "site_moments_μB": {"Cr": [2.44, -2.44]}, "with_spin_orbit": {"sizes_of_spin_moments_μB": {"Cr": 2.44}}, "without_it_on_the_same_k_points": {"sizes_of_spin_moments_μB": {"Cr": 2.44}}, "list_of_orders": [{"order": "the ground state's order (spins opposed in half of the Cr–Cr pairs at 4.71 Å and half at 5.71 Å)", "energy_meV_per_magnetic_atom": -2.1}, {"order": "spins opposed in all of the Cr–Cr pairs at 4.71 Å and half at 5.71 Å", "energy_meV_per_magnetic_atom": -1.2}, {"order": "spins opposed in none of the Cr–Cr pairs at 4.71 Å and all at 5.71 Å", "energy_meV_per_magnetic_atom": -1.1}, {"order": "spins opposed in none of the Cr–Cr pairs at 4.71 Å and half at 5.71 Å", "energy_meV_per_magnetic_atom": -0.5}, {"order": "parallel spins", "energy_meV_per_magnetic_atom": 0}]}, "structure": {"cell": {"a": 4.714, "c": 9.263}, "sites": [["Cr", "2a", 0, 0, 0], ["Hf", "2a", 0, 0, 0.3306], ["Nb", "2a", 0, 0, 0.6657], ["O", "4c", 0.1889, 0.1889, 0.8331], ["O", "4c", 0.1985, 0.1985, 0.5079], ["O", "4c", 0.1997, 0.1997, 0.1618]], "relaxed_in": "r²SCAN+U (U = 1 eV on Cr)", "starting_structure": "a calculated one from the Alexandria database"}, "ground_state": {"method": "r²SCAN+U", "program": "dft", "energy_above_hull_meV_per_atom": 31}, "notes_on_the_results": {"notes": ["By their coarse meshes of k-points, the list's energies can be several meV off.", "Spins are opposed in half of the Cr–Cr pairs at 4.71 Å and in half at 5.71 Å. The spins form (100) layers 2.4 Å apart, two up and two down.", "This is the lowest state found from eight collinear starts. The list's distances and energies, per Cr, are from rougher runs with fewer k-points, on the structure relaxed from parallel spins. With the full k-points, and relaxed only where that promised a gain, this state lies 2.0 meV per Cr below parallel spins. Relaxing this order promised next to no gain, so its structure is the one to which the parallel start relaxed. The list leaves out the state without moments, which lies at +3162."]}}